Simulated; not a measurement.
{"formula": "CsPdGaF6", "space_group": "P312", "property": "band gap", "method": {"name": "HSE06, without phonons or spin–orbit coupling", "program": "dft", "known_error": "In our one test on a magnet of a 4d or 5d metal HSE06's gap was about 2 eV wider than the measured one, and in 44 magnetic insulators of 3d metals it missed by 0.7 eV on average."}, "notes": ["Whether the gap is direct is judged in the zone of the magnetic cell, which is twice as large as the crystal's primitive cell and folds its bands.", "Excitations within a partly filled d shell can absorb light far below this gap.", "The remaining notes are on the crystal's structure and ground state.", "r²SCAN can choose the wrong magnetic order, or give one to a crystal that really has none."], "values": {"band_gap_eV": 4.23, "gap_type": "indirect", "least_direct_gap_eV": 4.27}, "structure": {"cell": {"a": 5.494, "c": 6.465}, "sites": [["Cs", "1a", 0, 0, 0], ["Pd", "1d", "1/3", "2/3", 0.5], ["Ga", "1f", "2/3", "1/3", 0.5], ["F", "6l", 0.3932, 0.0382, 0.6675]], "relaxed_in": "r²SCAN", "starting_structure": "a calculated one from the Alexandria database"}, "ground_state": {"method": "r²SCAN", "program": "dft", "energy_above_hull_meV_per_atom": 25, "band_gap_eV": 2.44, "magnetic_order": "antiferromagnetic"}, "run_times": {"this_property": ["HSE06 single point with band energies (18 atoms, 30 k-points, bands at 6 k-points, spin-polarised): 2.2 min on 16 vCPUs (Intel Xeon)."]}}